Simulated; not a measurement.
{"material": "amorphous SrTiO₃", "defect": "Ba in place of Sr", "method": "These results are calculated by density functional theory, in the hybrid HSE06 unless a key names another functional. The film is modelled by 6 periodic cells, with no surface, which were chosen from 8 for a low energy and a wide gap. First the learned potential PET-MAD-S 1.6 quenched them from the melt at about 60 K/ps, with springs to keep hot anions from pairing. r²SCAN then aged each by keeping whichever of over 100 local disturbances lowered it, and r²SCAN+rVV10 relaxed it to zero stress. Plain r²SCAN then relaxed its atoms once more. Each site is a random Sr atom of a cell. The film only relaxes about the defect, and isn't melted or annealed with it, so an impurity that was there during growth may be bonded otherwise. Our plane-wave PAW DFT code relaxed each charge at fixed volume and spin, first in r²SCAN (500 eV) from distorted starts and from the neighbouring charges' structures, and then in HSE06 (450 eV) from the best of those, at Γ. Spin–orbit coupling and zero-point motion are left out. Charged cells have Kumagai and Oba's correction, and vertical levels that of Gake et al., both in our own code, with the film's dielectric constants from perturbation theory in r²SCAN, at Γ in one to three of its cells.", "known_error": "In our tests, mostly on vacancies, H and main-group guests in oxides and nitrides, a site's thermodynamic level in HSE06 moved by 0.05 eV in VASP at the same structures (root mean square), by 0.2 in a cell four times as large, and by 0.2 with 60% more starts, which moved a mean of six sites by 0.1. Most hardly moved, and a few by 1 eV or more. Those starts moved HSE06's vertical levels by 0.4 eV, and formation energies in both HSE06 and r²SCAN by 0.2, apart from two sites in Si₃N₄. Where we compared them, HSE06's gaps of such cells lay from about 1.5 eV under measured ones (SiO₂ and AlN) to about 1 over (Nb₂O₅), so whether a level near an edge is in a real film's gap isn't settled.", "check_against_measurements": "In HSE06, eleven vertical levels in amorphous oxides were 0.9 eV from measured absorption, photoemission and detrapping energies (root mean square), which misses our bar of 0.6, though an absorption also has the attraction that these leave out. The error in a change was 1.2 eV, against 2.1 for predicting none. HSE06's thermodynamic levels in two silicate glasses failed against redox potentials in melts: under 80% of pairs were in order, and changes were worse than predicting none. A melt compensates each charge and these cells don't, and the errors follow the defect's charge, by about 1 eV for each unit.", "definitions": "A level is the Fermi level at which two relaxed charges are equal in energy, whatever barrier lies between them. A vertical level keeps the atoms of its first charge, and has no attraction between electron and hole. Each method's edges are its own highest filled and lowest empty levels of the same cell with nothing added. They can be tail states, and they and the film's own traps can lie on the miscoordinated atoms that a fast quench leaves. U is the level at which a charge gains an electron less that at which it loses one. It is given only at sites where every carrier is on or beside the defect, and the spin on the Ba changes in both steps with no bond between anions made or broken, so its mean needn't be the difference of the mean levels. A carrier counts as spread if under about half of it lies in a sphere of 15 atoms' volume. So small a cell can't hold a shallow, hydrogen-like state. A state with no unpaired electron is spin-restricted. Each method has its own state of each charge, which is the lowest that it found, except that one with a spread carrier has to be 0.7 eV lower to count, and one with a carrier trapped elsewhere 0.5 eV. Charges that weren't tried can be lower, as the film itself can trap further carriers. A bond is any contact within 0.45 Å of the covalent radii's sum that no third atom bridges at over 80°. Formation energies have the Fermi level at the method's own valence edge, and exchange atoms with bcc Ba and fcc Sr. They leave out what the glass itself gained, where undoing the defect shows a gain. If the Ba held all the change, its formal valence would be the charge plus 2.", "charges_tried": ["+1", "0", "−1"], "sites": 6, "levels": [{"charges": "+1/0", "above_valence_edge_in_hse06_ev": {"mean": 0.75, "standard_deviation": 0.24, "sites": 6}, "below_conduction_edge_in_hse06_ev": {"mean": 4.06, "standard_deviation": 0.33, "sites": 6}, "above_valence_edge_by_site_in_hse06_ev": [0.73, 0.47, 0.62, 1.16, 0.68, 0.84], "above_valence_edge_where_all_carriers_are_on_or_beside_the_defect_in_hse06_ev": {"mean": 0.62, "standard_deviation": 0.11, "sites": 4}, "above_valence_edge_in_r2scan_ev": {"mean": 0.1, "standard_deviation": 0.22, "sites": 6}, "notes_on_hse06": ["At 4 of the 6 sites the spin changes on the atoms beside the Ba, and hardly on the Ba itself.", "At 2 of the 6 sites a carrier lies mainly on the film's atoms beyond the defect's first neighbours at charge +1, in a trap that the film has anyway or that the defect made."]}, {"charges": "0/−1", "above_valence_edge_in_hse06_ev": {"mean": 4.05, "standard_deviation": 0.16, "sites": 6}, "below_conduction_edge_in_hse06_ev": {"mean": 0.75, "standard_deviation": 0.06, "sites": 6}, "above_valence_edge_by_site_in_hse06_ev": [4.11, 4.19, 3.8, 4.04, 4.22, 3.96], "above_valence_edge_in_r2scan_ev": {"mean": 3.4, "standard_deviation": 0.17, "sites": 6}, "notes_on_hse06": ["At all 6 sites a carrier lies mainly on the film's atoms beyond the defect's first neighbours at charge −1, in a trap that the film has anyway or that the defect made."]}], "vertical_levels": [{"from_charge": "+1", "to_charge": "0", "above_valence_edge_in_hse06_ev": {"mean": 2.36, "standard_deviation": 0.19, "sites": 4}, "below_conduction_edge_in_hse06_ev": {"mean": 2.49, "standard_deviation": 0.28, "sites": 4}, "above_valence_edge_by_site_in_hse06_ev": [2.46, 2.1, 2.35, null, 2.54, null], "notes_on_hse06": ["At 2 of the 6 sites there is no value, as a carrier lay away from the defect, the orbital nearest the gap wasn't the defect's, the changed state wasn't found on it, or a calculation failed. The mean leaves such sites out."]}], "states_in_hse06": [{"charge": "+1", "sites_by_where_its_carriers_lie": {"on or beside the defect": 4, "some trapped elsewhere in the film": 2}, "sites_where_it_is_the_lowest_of_the_charges_tried_somewhere_in_the_gap": 6, "sites_by_unpaired_electrons": {"1": 6}, "sites_by_element_with_most_spin": {"O": 6}, "the_guests_spin_and_bonds_are_of": "the 4 of these sites with no carrier elsewhere", "spin_on_the_added_Ba_where_the_state_has_unpaired_electrons": {"mean": 0.01, "standard_deviation": 0.01, "sites": 4}, "bonds_of_the_added_Ba": {"O": {"mean_number": 7.2, "mean_length_angstrom": 2.75}}, "formation_energy_in_r2scan_ev": {"mean": 0.26, "standard_deviation": 0.22, "sites": 6}}, {"charge": "0", "sites_where_it_is_the_lowest_of_the_charges_tried_somewhere_in_the_gap": 6, "sites_by_unpaired_electrons": {"0": 6}, "bonds_of_the_added_Ba": {"O": {"mean_number": 7.2, "mean_length_angstrom": 2.72}}, "formation_energy_in_r2scan_ev": {"mean": 0.36, "standard_deviation": 0.26, "sites": 6}}, {"charge": "−1", "sites_by_where_its_carriers_lie": {"some trapped elsewhere in the film": 6}, "sites_where_it_is_the_lowest_of_the_charges_tried_somewhere_in_the_gap": 6, "sites_by_unpaired_electrons": {"1": 6}, "sites_by_element_with_most_spin": {"Ti": 6}, "spin_on_the_added_Ba_where_the_state_has_unpaired_electrons": {"mean": 0.0, "standard_deviation": 0.0, "sites": 6}, "bonds_of_the_added_Ba": {"O": {"mean_number": 7.2, "mean_length_angstrom": 2.71}}, "formation_energy_in_r2scan_ev": {"mean": 3.76, "standard_deviation": 0.35, "sites": 6}}], "film": {"cells": 6, "atoms_in_a_cell": {"O": 63, "Sr": 21, "Ti": 21}, "atoms_of_all_its_cells_by_number_of_bonds_in_r2scan": {"O": {"2": 2, "3": 56, "4": 251, "5": 65, "6": 4}, "Sr": {"4": 1, "5": 1, "6": 40, "7": 49, "8": 28, "9": 6, "11": 1}, "Ti": {"4": 16, "5": 76, "6": 34}}, "density_in_r2scan_rvv10_g_per_cm3": 4.22, "static_dielectric_constant_in_r2scan": 15.33, "electronic_dielectric_constant_in_r2scan": 3.77, "gap_in_hse06_ev": 4.81, "gap_in_r2scan_ev": 3.46, "cells_found_to_trap_one_hole_stably_with_nothing_added_in_hse06": "6 of 6", "level_of_that_hole_above_valence_edge_in_hse06_ev": {"mean": 0.97, "standard_deviation": 0.1, "sites": 6}, "cells_found_to_trap_one_electron_stably_with_nothing_added_in_hse06": "6 of 6", "level_of_that_electron_above_valence_edge_in_hse06_ev": {"mean": 4.03, "standard_deviation": 0.15, "sites": 6}}, "run_times": ["a batch of r²SCAN relaxations in our DFT code, 65 runs (105 atoms): 13 to 811 s each on 16 vCPUs (AMD EPYC).", "a batch of HSE06 relaxations in our DFT code, 30 runs (105 atoms): 43 to 1,528 s each on 16 vCPUs (AMD EPYC).", "a batch of HSE06 single points in our DFT code, 4 runs (105 atoms): 37 to 60 s each on 16 vCPUs (AMD EPYC)."]}